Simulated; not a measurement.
{"formula": "Pd5Au2Bi", "space_group": "I4/mmm", "property": "relaxed structure and formation energy", "method": {"name": "r²SCAN", "program": "dft", "known_error": "On alloys and other crystals with few anions or none in our tests, it missed measured formation enthalpies by 0.05 eV per atom and volumes by 1.5% on average. Its competing phases and elements may have used any of our builds. Put on one zero, their energies agreed within 0.13 meV per atom in nine of ten, but about one magnetic run in fifty ended in another state."}, "notes": ["A learned potential took the relaxation's first steps, and DFT finished it. No distortion of lower symmetry was looked for, except any that an order of spins or orbitals brings, so the crystal may be unstable against one.", "The values with spin–orbit coupling rest on a further run, with no atom moved. All the others leave it out. In our tests on four compounds of Pb, formation energies lay 0.12 eV per atom below measured enthalpies on average without the coupling, and 0.03 below with it.", "The hull is built from a list of measured and predicted phases of these elements, in the same method. Most of those were relaxed by a learned potential and then loosely by DFT, which in a few left the potential's cell as it was.", "In our tests the cohesive energies of 22 transition metals missed by 0.4 eV per atom on average, and a compound carries its elements' errors in proportion.", "Without spin–orbit coupling, which lowers free atoms of Tl, Pb, Bi and Po, the cohesive energy is too high.", "The states at the Fermi level are averaged over about 0.1 eV.", "A label such as Pd1 counts that element's sites, in the structure's order.", "The formation energy is relative to fcc Pd (ferromagnetic in r²SCAN, unlike the real metal; the moments lower that metal by about 10 meV per Pd atom), fcc Au and rhombohedral Bi.", "Our list of phases has no other structure of this formula, so none was compared."], "structure": {"cell": {"a": 4.146, "c": 15.495}, "sites": [["Pd", "2a", 0, 0, 0], ["Pd", "8g", 0, 0.5, 0.1262], ["Au", "4e", 0, 0, 0.2488], ["Bi", "2b", 0, 0, 0.5]], "relaxed_in": "r²SCAN", "before_relaxation": {"source": "a calculated one from the Alexandria database", "space_group": "I4/mmm", "cell": {"a": 4.174, "c": 15.716}, "sites": [["Pd", "2a", 0, 0, 0], ["Pd", "8g", 0, 0.5, 0.1258], ["Au", "4e", 0, 0, 0.2487], ["Bi", "2b", 0, 0, 0.5]]}}, "values": {"formation_energy_eV_per_atom": -0.19, "energy_above_hull_meV_per_atom": 0, "cohesive_energy_eV_per_atom": 3.89, "band_gap_eV": 0.0, "states_at_fermi_level_per_eV_per_atom": 0.51, "unenhanced_sommerfeld_coefficient_mJ_per_K2_per_mol_of_atoms": 1.2, "density_g_per_cm3": 14.16, "volume_Å3_per_atom": 16.64, "magnetic_order": "none", "formation_energy_with_spin_orbit_eV_per_atom": -0.164, "band_gap_with_spin_orbit_eV": 0.0, "states_at_fermi_level_with_spin_orbit_per_eV_per_atom": 0.53, "dimensions_of_bonding": 3, "is_polar": false, "nearest_neighbours_Å": {"Pd–Au": 2.81, "Pd–Bi": 2.85, "Pd–Pd": 2.85}, "neighbours": {"Pd1": "8 Pd at 2.85 Å and 4 Bi at 2.93 Å [cuboctahedron]", "Pd2": "4 Au (2 at 2.81 and 2 at 2.84 Å), 6 Pd (2 at 2.85 and 4 at 2.93 Å) and 2 Bi at 2.85 Å [cuboctahedron]", "Au": "8 Pd (4 at 2.81 and 4 at 2.84 Å) and 4 Au at 2.93 Å [cuboctahedron]", "Bi": "12 Pd (8 at 2.85 and 4 at 2.93 Å) [cuboctahedron]"}, "shortest_distances_of_other_pairs_Å": {"Au–Bi": 3.89}, "lowest_mixture_of_other_formulas": [{"formula": "Pd6Au5Bi", "space_group": "Immm", "share_of_atoms": 0.5, "formation_energy_eV_per_atom": -0.158, "structure_is_from": "Alexandria"}, {"formula": "Pd12AuBi3", "space_group": "P4/mmm", "share_of_atoms": 0.333, "formation_energy_eV_per_atom": -0.215, "structure_is_from": "Alexandria"}, {"formula": "Pd6AuBi", "space_group": "Fm-3m", "share_of_atoms": 0.167, "formation_energy_eV_per_atom": -0.184, "structure_is_from": "our own calculations"}], "energy_above_that_mixture_meV_per_atom": -8}, "notes_on_the_results": {"notes": ["The relaxed crystal is itself among the listed phases, one from Alexandria.", "No lower state came from starting with parallel spins."]}, "run_times": {"relaxation_and_ground_state": ["The learned potential PET-MAD, first guess at the structure, which DFT may not use (8 atoms): 17 s on 4 vCPUs (AMD EPYC).", "r²SCAN single point, 5 runs (8 atoms): from 5 s (243 k-points, light settings) to 13 s (800 k-points) on 4 vCPUs (AMD EPYC), summing to 47 s.", "r²SCAN relaxation (8 atoms, 400 k-points, 5 steps): 8 s on 16 vCPUs (AMD EPYC).", "r²SCAN single point with band energies (8 atoms, 400 k-points, bands at 172 k-points): 26 s on 4 vCPUs (AMD EPYC).", "r²SCAN single point with density of states (8 atoms, 147 k-points, 1,176-point k-mesh for the density of states): 14 s on 4 vCPUs (AMD EPYC).", "r²SCAN+SOC single point with density of states (8 atoms, 147 k-points, 1,176-point k-mesh for the density of states): 18 s on 16 vCPUs (AMD EPYC).", "Together these used 14 vCPU-minutes."]}}